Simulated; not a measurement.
{"material": "amorphous Sb₂₄S₂₈Te₂₆Se₂₂", "family": "infrared chalcogenide glasses", "design": {"base": "S", "second": "Te", "second_percent": 26, "third": "Sb", "third_percent": 24, "fourth": "Se", "fourth_percent": 22}, "nominal_atomic_percent": {"S": 28.0, "Sb": 24.0, "Se": 22.0, "Te": 26.0}, "method": "One cell of this glass. A learned potential (a NEP) made a melt of about 100 atoms at 1400 K. The DFT code then cooled it on r²SCAN+rVV10's own forces, from 1200 to 300 K at 14 K/ps under 0.3 GPa, at Γ, with large-core PAW datasets, a cutoff of 300 eV, a smearing of 0.15 eV, steps of 7 fs and a loose convergence of the electrons. It then relaxed the atoms and the volume at 0 K, with its usual datasets. One cell's values scatter about the glass's. The load was chosen to bring six trial glasses near their measured densities when a learned potential cooled them. So fast a quench leaves more disorder than a real glass has, and the composition may really crystallise or unmix. The DFT code calculated the cells in r²SCAN+rVV10 at Γ, without spin. A cell counts as relaxed if no force is over 0.15 eV/Å. A learned potential proposes how the ions follow a strain or a field, and directions in which it slides are pinned. That can leave one cell's modulus a fifth too high. The moduli are Voigt's averages, an upper bound. Neighbours are counted within 0.4 Å of the sum of their covalent radii but not across four-membered rings, and their means are over the atoms. The mean bond length averages each kind of bond's median. The formation energy is from the elements' crystals, in the same build and at the same cutoff but on their own k-meshes, with no correction. The electrons' responses are plain r²SCAN's. ε∞ and the Born charges are by perturbation theory, on a shifted 2×2×2 mesh. The spectrum is the DFT code's, of independent electrons on a 2×2×2 mesh, with the empty bands raised by HSE06's shift. Tauc's line is fitted where α is 100,000 to 400,000 per cm. The index is at 1550 nm, from that spectrum alone. The index leaves out the defects' absorption, below the Tauc gap or under 0.25 eV in r²SCAN. From that cut up to the foot of the range of Tauc's fit, or to 0.2 eV above the cut if that is higher, ε₂ is capped by a curve of Tauc's form, (1 − cut/E)², which is scaled to meet the spectrum there, so that ε₂ falls to zero with no step. That shape is a choice. The cut, and the share of ε₂ that the cap keeps, are the whole glass's. A nearly gapless cell's index can be a fifth from the others'. In plain r²SCAN this cell's gap is 0.84 eV at Γ, but 0.74 eV on the spectrum's mesh, so a gap at Γ overstates its band gap.", "check_against_measurements": "None of these values has been checked against measurements.", "atoms_in_the_cell": {"S": 28, "Sb": 24, "Se": 22, "Te": 26}, "density_g_per_cm3": 4.658, "youngs_modulus_gpa": null, "mean_coordination": 2.26, "mean_bond_length_angstrom": 2.56, "formation_energy_ev_per_atom": -0.056, "static_dielectric_constant": 19.779, "refractive_index": 3.108, "tauc_gap_ev": 1.22, "bulk_modulus_gpa": null, "shear_modulus_gpa": null, "electronic_dielectric_constant": 9.656, "hse06_gap_between_levels_at_gamma_ev": 1.294, "failures": [], "structure_relaxed_by_dft": {"cubic_cell_side_angstrom": 14.68, "positions_angstrom": {"S": [[6.335, 12.545, 13.152], [13.933, 8.405, 11.94], [12.853, 10.736, 9.457], [13.442, 8.451, 6.764], [10.371, 12.643, 11.38], [2.577, 6.803, 4.726], [0.3, 13.439, 5.2], [6.127, 1.897, 0.066], [6.174, 3.712, 9.283], [8.693, 4.193, 14.57], [11.007, 1.205, 10.585], [8.652, 0.616, 13.109], [3.369, 5.903, 9.056], [4.027, 9.306, 8.802], [8.376, 6.669, 2.74], [5.666, 0.724, 3.592], [2.293, 14.515, 13.432], [11.0, 7.625, 1.062], [14.294, 6.255, 9.467], [1.632, 10.001, 5.309], [11.036, 1.982, 7.199], [4.578, 8.317, 10.55], [3.103, 2.109, 1.567], [5.719, 9.586, 11.674], [5.155, 6.272, 2.071], [9.871, 10.087, 3.651], [11.963, 3.985, 4.149], [3.451, 12.272, 10.821]], "Sb": [[3.779, 14.539, 0.746], [8.67, 1.712, 0.592], [0.892, 10.358, 2.924], [11.437, 4.394, 0.849], [10.489, 7.704, 3.447], [0.742, 3.811, 13.702], [6.933, 1.577, 5.576], [1.861, 0.338, 4.066], [12.174, 10.827, 4.181], [2.696, 6.832, 2.256], [5.358, 2.801, 2.214], [12.473, 10.428, 11.94], [4.265, 11.232, 12.859], [13.472, 7.819, 0.508], [1.415, 6.959, 7.92], [6.155, 3.131, 11.736], [2.452, 3.708, 9.62], [11.441, 9.664, 7.797], [10.84, 1.847, 4.698], [11.54, 13.731, 9.531], [14.355, 0.174, 7.111], [11.006, 0.091, 12.823], [6.303, 12.148, 8.884], [6.321, 7.273, 3.948]], "Se": [[0.218, 1.593, 10.526], [3.823, 10.05, 5.341], [11.753, 5.455, 13.058], [12.719, 10.457, 0.408], [8.601, 3.095, 4.24], [8.169, 13.755, 2.31], [11.653, 11.907, 6.448], [7.056, 8.377, 7.305], [4.38, 13.272, 7.49], [0.89, 13.165, 8.732], [10.289, 8.898, 11.935], [8.458, 14.101, 5.762], [1.575, 5.998, 12.485], [14.479, 7.938, 2.924], [11.628, 1.868, 0.482], [1.584, 1.875, 6.823], [1.734, 13.421, 1.974], [9.098, 10.114, 10.258], [14.118, 4.877, 1.0], [3.588, 2.989, 11.95], [14.607, 1.732, 2.998], [12.658, 6.558, 6.034]], "Te": [[8.9, 2.806, 8.101], [4.533, 12.488, 5.098], [6.156, 5.908, 12.441], [5.858, 5.131, 5.865], [10.259, 12.821, 1.142], [1.633, 9.549, 9.058], [7.986, 7.826, 9.686], [0.169, 11.52, 14.134], [7.762, 10.775, 6.905], [4.464, 2.242, 8.305], [3.258, 9.544, 1.662], [14.322, 13.756, 10.845], [9.46, 4.522, 12.305], [14.143, 3.135, 5.096], [3.653, 0.023, 11.426], [12.24, 13.378, 2.942], [3.804, 6.2, 13.802], [8.39, 14.099, 8.336], [6.601, 11.631, 2.344], [9.261, 5.293, 7.015], [7.346, 10.835, 14.534], [3.3, 4.53, 5.017], [12.988, 4.831, 8.073], [10.472, 6.326, 9.293], [13.348, 3.237, 11.856], [1.179, 9.055, 13.32]]}}, "notes_on_the_results": {"why_null": "Values of youngs_modulus_gpa, bulk_modulus_gpa and shear_modulus_gpa that aren't known to be sound are left out."}, "run_times": ["melt and quench on a learned NEP in LAMMPS, and an anneal on PET-MAD-S 1.6, of which only 4 hot melts are used here, 6 runs (100 atoms): 879 to 1,365 s each on 4 vCPUs (AMD EPYC).", "r²SCAN+rVV10 dynamics in the DFT code, for one of a quench's four stages, 16 runs (100 atoms): 274 to 448 s each on one H100.", "r²SCAN+rVV10 relaxation, 4 runs (100 atoms): 95 to 429 s each on 8 vCPUs (AMD EPYC, Intel Xeon).", "r²SCAN optical spectrum and HSE06 levels in the DFT code, 4 runs (100 atoms): 304 to 471 s each on 16 vCPUs (Intel Xeon).", "r²SCAN+rVV10 elastic constants in the DFT code, with the ions' moves proposed by the learned potential PET-MAD-S 1.6, 4 runs (100 atoms): 292 to 621 s each on 16 vCPUs (AMD EPYC, Intel Xeon).", "r²SCAN response to a field in the DFT code, 4 runs (100 atoms): 24 to 26 s each on one H100.", "r²SCAN+rVV10 force constants in the DFT code, along moves proposed by the learned potential PET-MAD-S 1.6, 4 runs (100 atoms): 129 to 336 s each on 16 vCPUs (AMD EPYC, Intel Xeon)."]}